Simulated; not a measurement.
{"formula": "Cs2YPuO6", "space_group": "Fm-3m", "property": "band gap", "method": {"name": "HSE06, without phonons or spin–orbit coupling", "program": "dft", "known_error": "We have no test on such magnets, and in our tests on four magnetic dioxides of actinides HSE06 missed the measured gap by 0.3 eV on average."}, "notes": ["Whether the gap is direct is judged in the zone of the magnetic cell, which is twice as large as the crystal's primitive cell and folds its bands.", "Spin–orbit coupling, which is left out, splits a partly filled f shell, and may change this gap markedly.", "The remaining notes are on the crystal's structure and ground state.", "A partly filled 5f shell has several states in r²SCAN, and a calculation can end in one that is up to 0.1 eV per atom above the lowest, with another gap and another ranking of the magnetic orders.", "r²SCAN puts the filled 5f levels of plutonium too high and the empty ones too low, so the real gap may be much wider than r²SCAN's, as it was by 1.5 to 2 eV in our tests of three dioxides.", "r²SCAN can choose the wrong magnetic order, or give one to a crystal that really has none."], "caution": "The crystal's structure or ground state is in some doubt; see the notes after the results.", "structure": {"cell": {"a": 8.719}, "sites": [["Cs", "8c", 0.25, 0.25, 0.25], ["Y", "4a", 0, 0, 0], ["Pu", "4b", 0.5, 0.5, 0.5], ["O", "24e", 0.2674, 0, 0]], "relaxed_in": "r²SCAN", "starting_structure": "a calculated one from the Alexandria database"}, "values": {"band_gap_eV": 2.9, "gap_type": "indirect, but nearly direct", "least_direct_gap_eV": 2.92, "band_gap_with_spin_orbit_eV": null}, "ground_state": {"method": "r²SCAN", "program": "dft", "energy_above_hull_meV_per_atom": 55, "band_gap_eV": 1.92, "band_gap_with_spin_orbit_eV": 1.46, "magnetic_order": "antiferromagnetic"}, "notes_on_the_results": {"notes": ["HSE06 with spin–orbit coupling isn't set up here for magnets. The change that the coupling makes in r²SCAN would leave a gap of 2.44 eV, but what it does to this partly filled shell there needn't hold in HSE06.", "The remaining notes are on the crystal's structure and ground state.", "The ground state's moments on plutonium are the spins alone, without the orbital moments that spin–orbit coupling brings. The real moments on plutonium, and their order, may be quite different, or they may vanish."]}, "run_times": {"this_property": ["HSE06 single point with band energies (20 atoms, 25 k-points, bands at 5 k-points, spin-polarised): 5.4 min on 16 vCPUs (Intel Xeon).", "PBEsol+U single point, 2 runs (20 atoms, 16 k-points, spin-polarised): 15 to 17 s each on 4 vCPUs (Intel Xeon).", "PBEsol+U search for the lowest filling of the orbitals (20 atoms, 16 k-points, spin-polarised, light settings): 38 s on 4 vCPUs (Intel Xeon).", "HSE06 single point (20 atoms, 25 k-points, spin-polarised): 4.3 min on 16 vCPUs (Intel Xeon).", "Together these used 2.7 vCPU-hours."]}}